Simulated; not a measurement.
{"formula": "BaYCuO3", "space_group": "Cmcm", "property": "dielectric response", "method": {"name": "r²SCAN perturbation theory, at 0 K", "program": "dft"}, "notes": ["Our six compounds of Cu had electronic permittivities 15 to 38% too high.", "The indices and the reflectance, at normal incidence, hold well below the gap and above the vibrations, and the polarisability is by Clausius and Mossotti's relation. A single permittivity is a mean over directions, and the single index and the reflectance follow from the mean electronic permittivity. The principal indices are listed lowest first, and the birefringence is their spread.", "Tensors have x along a and y in the plane of a and b, and a Born tensor is that of the atom at its site's listed position, with a row for each direction of the field. An element's sites are numbered in the structure's order.", "The listed frequencies are harmonic, at Γ and transverse, with each degenerate set given once. Stability away from Γ wasn't calculated.", "The remaining notes are on the crystal's structure and ground state.", "r²SCAN binds monovalent Cu in oxides too weakly against divalent Cu and the metal, by about 0.1 eV for each Cu atom in our test against measurement. So it makes Cu₂O unstable against CuO and Cu, though the real one is stable.", "r²SCAN puts Cu's and Ag's filled d levels too high, so such a compound's gap is typically 0.8 to 1.5 eV too narrow, and can close."], "caution": "Some of these results are doubtful; see the notes after them.", "structure": {"cell": {"a": 3.701, "b": 13.165, "c": 8.389}, "sites": [["Ba", "4c", 0, 0.3061, 0.25], ["Y", "4a", 0, 0, 0], ["Cu", "4c", 0, 0.606, 0.25], ["O", "4c", 0, 0.9373, 0.25], ["O", "8f", 0, 0.3902, 0.5354]], "relaxed_in": "r²SCAN", "starting_structure": "a calculated one from the Alexandria database"}, "values": {"static_permittivity": null, "electronic_permittivity": 4.31, "ionic_permittivity": null, "refractive_index": 2.08, "principal_refractive_indices": [2.04, 2.051, 2.137], "birefringence": 0.097, "reflectance_below_the_gap": 0.122, "electronic_polarisability_Å3_per_formula_unit": 12.8, "static_permittivity_tensor": null, "electronic_permittivity_tensor": [[4.57, 0, 0], [0, 4.21, 0], [0, 0, 4.16]], "born_charges_e": [{"site": "Ba", "mean": 2.77, "tensor": [[2.55, 0, 0], [0, 3.01, 0], [0, 0, 2.74]]}, {"site": "Y", "mean": 3.79, "tensor": [[4.32, 0, 0], [0, 2.94, -0.11], [0, 0.12, 4.12]]}, {"site": "Cu", "mean": 0.38, "tensor": [[-0.2, 0, 0], [0, 0.07, 0], [0, 0, 1.27]]}, {"site": "O1", "mean": -2.83, "tensor": [[-2.65, 0, 0], [0, -2.76, 0], [0, 0, -3.09]]}, {"site": "O2", "mean": -2.05, "tensor": [[-2.01, 0, 0], [0, -1.63, -0.06], [0, 0.01, -2.52]]}], "infrared_active_frequencies_cm-1": [12, 99, 122, 144, 148, 161, 199, 233, 236, 246, 276, 302, 350, 384, 650, 651], "permittivity_that_each_adds": null, "other_optical_frequencies_cm-1": [76, 97, 103, 104, 125, 141, 162, 210, 264, 292, 304, 310, 343, 410, 519, 611, 661], "highest_polar_longitudinal_frequency_cm-1": 720}, "ground_state": {"method": "r²SCAN", "program": "dft", "energy_above_hull_meV_per_atom": 83, "magnetic_order": "none"}, "notes_on_the_results": {"notes": ["The static permittivity is too unsure to count as a result. A polar vibration, at 12 cm⁻¹, is too near zero to tell whether the crystal would distort, since for such a vibration a real frequency under 20 cm⁻¹ can't be told from an imaginary one. As calculated, the static permittivity would be 16.0 along a, 10.1 along b and 101 along c, with a mean of 42.4. The polar vibrations' mean frequency, weighted by what each adds and taken over inverse squares, is only roughly 13 cm⁻¹.", "The lowest optical vibration's kinetic energy is 39% Y, 27% Ba and 27% O, and the highest one's 75% O and 25% Cu.", "The structure's symmetry forbids piezoelectricity."], "on_the_method": {"known_error": "In our tests against measurements, in r²SCAN, electronic permittivities under 5, in transition metals' compounds, were typically 10% off (4 crystals)."}}, "run_times": {"this_property": ["r²SCAN DFPT Γ-point phonons, permittivity and Born charges with their ground state (12 atoms, 48 k-points, further k-points of its own for the field's response): 34 s on 16 vCPUs (Intel Xeon).", "r²SCAN DFPT Γ-point phonons with their ground state (12 atoms, 240 k-points): 88 s on 16 vCPUs (Intel Xeon).", "Together these used 33 vCPU-minutes."]}}